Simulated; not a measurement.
{"formula": "Cs4KLiFe2F12", "space_group": "R-3m", "property": "electric field gradients and quadrupole couplings", "method": {"name": "r²SCAN+U (U = 2.5 eV on Fe)", "program": "dft", "known_error": "In our tests on 74 crystals, none a known magnet or with a U, 83 quadrupole couplings lay typically 10% from the measured ones, but small ones can be far off, and in four salts with nearly degenerate d orbitals Fe's Mössbauer splittings were mostly 1.6 to 3 times too large."}, "notes": ["The gradients are for atoms at rest. Vzz is the tensor's principal value of largest size. A coupling is the size of eQVzz/h, for the isotope's tabulated quadrupole moment Q (Stone, IAEA, INDC(NDS)-0833, 2021). A site's number counts its element's sites in the structure's order.", "The gradients are those of the magnetic state, whose order, uneven filling of the orbitals or slight distortion can give a site a gradient or an asymmetry that the structure's symmetry forbids. Where it makes a site's atoms differ, the largest is given. An NQR line leaves out the hyperfine field of that order, which would split it.", "The remaining notes are on the crystal's structure and ground state.", "In our tests on five chlorides and bromides, the gap in r²SCAN with a U was up to 1.5 eV too narrow. We have tested no fluoride, whose gap may be several eV too narrow.", "r²SCAN+U can choose the wrong magnetic order, or give one to a crystal that really has none."], "caution": "The crystal's structure or ground state is in some doubt; see the notes after the results.", "values": {"sites": {"Cs1": {"Vzz_1e21_V_per_m2": 3.51, "asymmetry": 0.0, "isotope": "133Cs", "quadrupole_coupling_size_MHz": 0.291, "highest_NQR_line_MHz": 0.062}, "Cs2": {"Vzz_1e21_V_per_m2": 1.37, "asymmetry": 0.0, "isotope": "133Cs", "quadrupole_coupling_size_MHz": 0.113, "highest_NQR_line_MHz": 0.024}, "K": {"Vzz_1e21_V_per_m2": -0.33, "asymmetry": 0.0, "isotope": "39K", "quadrupole_coupling_size_MHz": 0.481, "highest_NQR_line_MHz": 0.241}, "Li": {"Vzz_1e21_V_per_m2": 0.095, "asymmetry": 0.0, "Vzz_axis": "along c", "isotope": "7Li", "quadrupole_coupling_size_MHz": 0.092, "highest_NQR_line_MHz": 0.046}, "Fe": {"Vzz_1e21_V_per_m2": -0.7, "asymmetry": 0.0}, "F1": {"Vzz_1e21_V_per_m2": 5.65, "asymmetry": 0.32}, "F2": {"Vzz_1e21_V_per_m2": 5.67, "asymmetry": 0.02}}}, "structure": {"cell": {"a": 6.344, "c": 30.877}, "sites": [["Cs", "6c", 0, 0, 0.1333], ["Cs", "6c", 0, 0, 0.2855], ["K", "3a", 0, 0, 0], ["Li", "3b", 0, 0, 0.5], ["Fe", "6c", 0, 0, 0.4159], ["F", "18h", 0.1384, 0.8616, 0.4565], ["F", "18h", 0.1457, 0.8543, 0.6184]], "relaxed_in": "r²SCAN+U (U = 2.5 eV on Fe)", "starting_structure": "a calculated one from the Materials Project"}, "ground_state": {"method": "r²SCAN+U", "program": "dft", "energy_above_hull_meV_per_atom": 0, "magnetic_order": "antiferromagnetic", "kind_of_order_is_decided_in_this_method": false}, "notes_on_the_results": {"notes": ["The remaining notes are on the crystal's structure and ground state.", "The magnetic order is undecided, since the lowest states are too close to rank with confidence.", "The gap depends on the order: in r²SCAN+U and on the same k-points, another state, with a net moment of 10.0 μB per formula unit, has a gap that is 0.08 eV narrower."]}, "run_times": {"this_property": ["r²SCAN+U single point with electric field gradients (20 atoms, 108 k-points, spin-polarised): 41 s on 16 vCPUs (AMD EPYC)."]}}